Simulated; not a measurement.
{"step": "Al(CH3CH(CH2)CH3)(acac)* → Al(CH3CH(CH2)CH3)* + acac*", "abbreviations": {"CH3CH(CH2)CH3": "isobutyl, C4H9", "acac": "acetylacetonate, C5H7O2"}, "face": "RuAl(100)", "about": "Part of a network of reactions for the thermal atomic layer deposition of RuAl on itself. The slab was cut from the crystal at rev-vdW-DF2's lattice (a = 2.993 Å), and is 8.8 Å thick, with its lowest 57% of atoms held and Al outermost. In rev-vdW-DF2 it had the lowest surface energy of 8 endings of 5 low-index faces that aren't polar, each in its smallest cell, at chemical potentials midway between those of the film's equilibria with its two neighbouring solids. In rev-vdW-DF2's tests of this slab with Cl, CO and an adatom, a finer k-mesh than the energies' moved an energy of adsorption by up to 0.02 eV (0.9%), a wider cell (where the site was the same) by 0.02 eV (0.9%), and more held layers by 0.02 eV (1.2%), where the percentages are of those energies' mean size.", "method": "Plane-wave PAW DFT in our DFT code. rev-vdW-DF2 made the structures and vibrations, from starts that learned potentials proposed, and r²SCAN+rVV10, optB88-vdW and RPBE are single points on those structures. optB88-vdW is close kin to rev-vdW-DF2, so their agreement shows little, and RPBE has no dispersion, so it binds large fragments too weakly. A star marks what is adsorbed. Each fragment is alone in its cell on a clean face, where a film that grows is crowded and rough. Energies are electronic, with no zero-point energy unless they say so. The slab is Al72Ru54, with its lowest 72 atoms held, in a cell of 1.61 nm² by 30 Å, with a dipole correction. Its k-mesh is 2×2 shifted for structures and 3×3 for energies, which are extrapolated from a Gaussian smearing of 0.2 eV. Each energy had a search for lower electronic states. rev-vdW-DF2's also tested for a magnet, and the other methods have spin only where it found one. Wavenumbers are with the slab held still, so by the reduced mass the stretch of a bond to one of its atoms is too low, by up to about half where that atom is much the lighter. Reactants and products are each at their lowest found, and apart, from runs that aren't among those timed here. Atoms count as bonded within 1.22 times the sum of their covalent radii plus 0.1 Å, and hollows of different stacking aren't told apart.", "search": "The learned potential PET-MAD began 32 scans, and refined the lowest, which it also tried at 24 other places. Another learned potential climbed from 32 copies of the lowest tops. DFT tried 3 of the lowest paths, and a lower one may exist. Moves between sites and conformers are taken to be faster than the step. One calculator jumped between all these structures, which is the likely cause of any warning on its trajectory's energy.", "known_errors": ["Against 15 barriers of small molecules on Ru, Rh, Ir and NiAl, derived from measurements (three are those of functionals that match molecular beams, one of them RPBE), the mean absolute error was 0.41 eV (46% of the mean size) in rev-vdW-DF2, 0.50 (55%) in r²SCAN+rVV10, 0.35 (39%) in optB88-vdW and 0.16 (18%) in RPBE. On average rev-vdW-DF2 put the 7 from the gas 0.56 eV (77%) too low, the 5 splittings on the surface 0.29 eV (31%) too low and the 3 recombinations 0.28 eV (22%) too high. In rev-vdW-DF2, 29 differences between them of over 0.2 eV (0.87 on average) were 58% off, and 86% had the right sign. So rev-vdW-DF2 missed our pass mark (0.2 eV and 25%, with differences under 50% off and 85% right in sign). RPBE met it. Trends between faces are barely tested. No measured case had a halogen, a precursor or a large ligand, or was on Mo or a silicide.", "In all 26 whole reactions that were checked against tabulated enthalpies (of metal halides, carbonyls and RuO₄), all four methods put the way from the gaseous precursor to the film too far uphill, by a mean 1.6 to 1.9 eV a molecule (47% to 57% of the mean size). Their spread doesn't show this error, and how it's shared among the steps is unknown.", "A random 162 steps were searched again on PET-MAD alone, about three times as hard and from another seed. In rev-vdW-DF2 its top was over 0.1 eV lower (about 14% of a typical barrier) in 24, and that much higher in 11. Only 10 of the lower ones were converged saddles that lead to the products, and those were at most 0.5 eV lower.", "As a test of the program alone, VASP made r²SCAN+rVV10 single points on the same structures for 1099 steps of smaller fragments without spin. Its barriers differed from our DFT code's by a mean 0.004 eV (0.6% of their mean size), and by at most 0.03."], "outcome": "The top is a saddle that was converged on DFT's forces, with a negative curvature along its mode. DFT relaxations from its two sides gave the structures before and after it. Those could stop at 0.05 eV/Å, so either may be a shelf and no true minimum. It's the highest point of a path of several stages, not all of which DFT followed. The reactants are still whole on both sides of this saddle, so it only changes how they're bound. A further search went on from there towards the products, and its top lies 0.24 eV lower in rev-vdW-DF2.", "top_above_the_reactants_eV": {"rev-vdW-DF2": 2.23, "r²SCAN+rVV10": 2.5, "optB88-vdW": 2.21, "RPBE": 1.75, "range": "0.75 eV, 35% of their mean size (0.29 eV without RPBE)"}, "reaction_energy_eV": {"rev-vdW-DF2": 2.03, "r²SCAN+rVV10": 2.46, "optB88-vdW": 2.09, "RPBE": 1.68, "range": "0.78 eV, 38% of their mean size (0.43 eV without RPBE)", "signs": "agree"}, "rates": {"about": "By transition-state theory, at kT/h over the highest in free energy of the top and the two sides, with no tunnelling, diffusion or count of equivalent paths. Where two fragments meet, a constant is per site, and is to be multiplied by both coverages. The adsorbate's atoms vibrate harmonically on a rigid slab, with imaginary modes and those under 50 cm⁻¹ raised to that, which understates the entropy of what is loosely bound.", "°C": [200, 300, 400], "forward": {"rev-vdW-DF2_zero_point_change_to_the_top_eV": -0.05, "rev-vdW-DF2_prefactor_over_the_top_at_300_°C_per_s": "3.3e+14", "log10_rate_constant_per_s": {"rev-vdW-DF2": [-8.8, -4.7, -1.7], "r²SCAN+rVV10": [-11.8, -7.1, -3.8], "optB88-vdW": [-8.6, -4.5, -1.6], "RPBE": [-3.8, -0.5, 1.8], "range": [8.0, 6.6, 5.6], "range_without_RPBE": [3.2, 2.6, 2.2]}}, "backward": {"rev-vdW-DF2_zero_point_change_to_the_top_eV": 0.02, "rev-vdW-DF2_prefactor_over_the_top_at_300_°C_per_s": "2.7e+13", "log10_rate_constant_per_s": {"rev-vdW-DF2": [11.1, 11.5, 11.8], "r²SCAN+rVV10": [12.8, 12.9, 13.0], "optB88-vdW": [12.0, 12.3, 12.5], "RPBE": [12.4, 12.6, 12.8], "range": [1.7, 1.4, 1.2], "range_without_RPBE": [1.7, 1.4, 1.2]}}}, "in_rev-vdW-DF2": {"apart": {"Al(CH3CH(CH2)CH3)(acac)*": "Al to 3 Al and 1 Ru; C to 1 Al; O to 1 Al (×2)", "Al(CH3CH(CH2)CH3)*": "Al to 4 Al and 1 Ru; C to 1 Al", "acac*": "O to 1 Al (×2); C to 1 Al (×2)"}, "along_the_path": {"before": {"eV_against_the_top_on_the_structures_mesh": -1.17, "parting_Al1–O20_Å": 1.92, "bonded": "Al to 4 Al and 1 Ru; O to 1 Al (×2)"}, "top": {"eV_against_the_top_on_the_structures_mesh": 0.0, "parting_Al1–O20_Å": 2.81, "bonded": "Al to 2 Al; O to 1 Al (×2)"}, "after": {"eV_against_the_top_on_the_structures_mesh": -0.46, "parting_Al1–O20_Å": 3.46, "bonded": "Al to 2 Al; O to 1 Al (×2)"}}, "at_the_top": {"bonds_to_the_slab_Å": {"Al1–Al(s)": [2.76, 2.85], "O20–Al(s)": [1.79], "O28–Al(s)": [1.76]}, "own_bonds_Å": {"Al1–C2": 2.01, "C2–C5": 1.54, "C5–C7": 1.53, "C5–C11": 1.53, "C15–C19": 1.5, "C19–O20": 1.33, "Al1–C21": 2.47, "C19–C21": 1.37, "Al1–C23": 2.1, "C21–C23": 1.49, "C23–C24": 1.52, "C23–O28": 1.38}, "bader_charge_e": -1.57, "bader_charges_e": {"Al1": 1.32, "C2": -0.65, "C5": 0.09, "C7": 0.02, "C11": 0.01, "C15": 0.03, "C19": 0.6, "O20": -1.42, "C21": -0.15, "C23": 0.09, "C24": 0.03, "O28": -1.35}, "work_function_eV": {"clean": 3.39, "with_it": 3.54}, "largest_move_of_a_slab_atom_Å": 0.2, "wavenumbers_cm-1": "149i 38 42 50 57 62 78 92 103 120 135 170 184 192 212 231 234 244 268 280 309 334 364 366 419 469 479 531 539 568 604 624 764 789 864 898 921 939 946 982 993 999 1004 1007 1014 1103 1141 1159 1162 1183 1205 1287 1315 1330 1339 1341 1352 1358 1382 1415 1419 1420 1424 1432 1433 1445 1452 1536 2857 2875 2889 2895 2912 2922 2934 2956 2967 2969 2982 2995 3003 3014 3036 3052", "structure_Å": "Al1 0.00 0.00 2.41; C2 0.69 -1.36 3.72; H3 1.34 -0.81 4.43; H4 1.39 -1.96 3.09; C5 -0.22 -2.32 4.50; H6 0.41 -3.12 4.93; C7 -0.93 -1.62 5.66; H8 -0.20 -1.14 6.34; H9 -1.52 -2.34 6.25; H10 -1.61 -0.84 5.30; C11 -1.25 -3.01 3.59; H12 -0.76 -3.53 2.75; H13 -1.94 -2.27 3.16; H14 -1.84 -3.75 4.15; C15 -3.77 0.66 4.11; H16 -4.62 1.27 3.77; H17 -4.05 -0.40 3.98; H18 -3.59 0.87 5.17; C19 -2.57 0.98 3.26; O20 -2.70 0.66 1.98; C21 -1.41 1.50 3.77; H22 -1.32 1.59 4.86; C23 -0.28 2.01 2.93; C24 0.87 2.58 3.76; H25 1.71 2.85 3.11; H26 0.53 3.50 4.27; H27 1.22 1.87 4.52; O28 -0.68 2.90 1.95; Al(s) 1.41 0.77 0.05; Al(s) -0.65 -1.28 0.06; Al(s) -2.79 0.79 0.20; Al(s) -0.67 2.93 0.19"}}, "notes": ["Whatever has over nine atoms other than H is in a wider cell than the rest. Each energy is taken against its own cell's clean slab."], "run_times": ["a search for a fragment's poses with the learned potential PET-MAD (154 atoms): 1,342 s on 16 vCPUs (AMD EPYC).", "a search for a step's saddles with the learned potential PET-MAD, 2 runs (154 atoms): 2,881 to 3,414 s each on 16 vCPUs (AMD EPYC).", "rev-vdW-DF2 search for a saddle and its ends in our DFT code, with the learned potential PET-MAD choosing the steps, 2 runs (154 atoms): 1,816 to 2,052 s each on 16 vCPUs (AMD EPYC).", "rev-vdW-DF2 relaxation of a slab in our DFT code (126 atoms): 84 s on 16 vCPUs (AMD EPYC).", "rev-vdW-DF2 single point on a slab in our DFT code, with a search for lower electronic states, 2 runs (126 atoms): 59 to 556 s each on 16 vCPUs (AMD EPYC).", "r²SCAN+rVV10 single point on a slab in our DFT code, with a search for lower electronic states, 2 runs (126 to 154 atoms): 273 to 293 s each on 16 vCPUs (AMD EPYC).", "optB88-vdW single point on a slab in our DFT code, with a search for lower electronic states, 2 runs (126 to 154 atoms): 100 to 209 s each on 16 vCPUs (AMD EPYC, Intel Xeon).", "RPBE single point on a slab in our DFT code, with a search for lower electronic states, 2 runs (126 to 154 atoms): 68 s each on 16 vCPUs (AMD EPYC).", "searches for saddles and their ends with a learned potential, and not DFT (154 atoms): 27 s on one shared H100.", "a run of our DFT code that needed more memory (154 atoms): 547 s on 16 vCPUs (AMD EPYC).", "rev-vdW-DF2 single point on a slab in our DFT code, with a search for lower electronic states (154 atoms): 254 s on 32 vCPUs (AMD EPYC).", "rev-vdW-DF2 force constants of an adsorbate by finite differences in our DFT code, 5 runs (154 atoms): 2,621 to 4,082 s each on 16 vCPUs (Intel Xeon)."]}